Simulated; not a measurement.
{"formula": "C13H17N3O4", "space_group": "P-1", "property": "relaxed structure and formation energy", "method": {"name": "r²SCAN+rVV10", "program": "dft", "known_error": "On molecular and organic crystals with hydrogen in our tests, none with a Hubbard U, it put 14 formation energies 0.1 eV per atom below their measured enthalpies, and made volumes 5% too small, on average. Its competing phases and elements may have used any of our builds. Put on one zero, their energies agreed within 0.13 meV per atom in nine of ten, but about one magnetic run in fifty ended in another state."}, "notes": ["The hull is built from a list of measured and predicted phases of these elements, in the same method. Most of those were relaxed by a learned potential and then loosely by DFT, which in a few left the potential's cell as it was.", "The formation energy leaves out zero-point energy, which matters with so much hydrogen, and in our tests those of compounds rich in N–H bonds lay 0.06 to 0.19 eV per atom below their measured enthalpies.", "The cohesive energy is relative to free atoms, and not to free molecules.", "An organic compound can lie far above the hull and still keep, since its bonds change only over high barriers.", "The groups are judged by their atoms' distances, and leave out bonds to metals.", "A label such as C1 counts that element's sites, in the structure's order.", "The formation energy is relative to graphite, H₂ molecules, O₂ molecules and N₂ molecules.", "Our list of phases has no other structure of this formula, so none was compared."], "caution": "Some of these results are doubtful; see the notes after them.", "structure": {"cell": {"a": 5.181, "b": 10.723, "c": 12.015, "alpha": 100, "beta": 99.22, "gamma": 102.85}, "sites": [["C", "2i", 0.0074, 0.1847, 0.4415], ["C", "2i", 0.0406, 0.7226, 0.4697], ["C", "2i", 0.0824, 0.0277, 0.6856], ["C", "2i", 0.1078, 0.4938, 0.6522], ["C", "2i", 0.1124, 0.5328, 0.2923], ["C", "2i", 0.1445, 0.4003, 0.5654], ["C", "2i", 0.1702, 0.3625, 0.9677], ["C", "2i", 0.195, 0.2198, 0.0917], ["C", "2i", 0.2633, 0.2744, 0.8784], ["C", "2i", 0.2689, 0.0504, 0.8034], ["C", "2i", 0.2747, 0.7533, 0.4167], ["C", "2i", 0.2942, 0.6527, 0.3251], ["C", "2i", 0.2982, 0.1313, 1.007], ["H", "2i", -0.0271, 0.1893, 0.0749], ["H", "2i", 0.0523, 0.6645, 0.048], ["H", "2i", 0.1278, 0.0083, 0.3077], ["H", "2i", 0.1031, 0.1188, 0.6553], ["H", "2i", 0.1352, 0.4579, 0.2241], ["H", "2i", 0.185, 0.2128, 0.4052], ["H", "2i", 0.1713, 0.2831, 0.7926], ["H", "2i", 0.241, 0.4648, 0.9623], ["H", "2i", 0.2366, 0.0304, 0.0175], ["H", "2i", 0.2523, 0.9564, 0.8289], ["H", "2i", 0.2756, 0.2172, 0.1805], ["H", "2i", 0.3115, 0.9624, 0.5634], ["H", "2i", 0.3136, 0.4229, 0.5232], ["H", "2i", 0.464, 0.6746, 0.2836], ["H", "2i", 0.482, 0.0881, 0.7973], ["H", "2i", 0.4857, 0.309, 0.8902], ["H", "2i", 0.5218, 0.1625, 0.0264], ["O", "2i", 0.2322, 0.7084, 0.7493], ["O", "2i", 0.2776, 0.3527, 0.0814], ["O", "2i", 0.4485, 0.862, 0.4494], ["O", "2i", 0.4873, 0.643, 0.637], ["N", "2i", 0.1445, 0.9339, 0.5982], ["N", "2i", 0.1862, 0.1382, 0.8894], ["N", "2i", 0.2865, 0.6217, 0.6819]], "relaxed_in": "r²SCAN+rVV10", "before_relaxation": {"source": "a measured one from the Crystallography Open Database", "space_group": "P-1", "cell": {"a": 5.352, "b": 10.897, "c": 12.454, "alpha": 102.33, "beta": 97.14, "gamma": 104.17}, "sites": [["C", "2i", 0.0074, 0.1832, 0.4441], ["C", "2i", 0.0389, 0.7211, 0.4691], ["C", "2i", 0.0854, 0.0307, 0.6828], ["C", "2i", 0.1067, 0.4971, 0.6492], ["C", "2i", 0.1101, 0.5274, 0.2974], ["C", "2i", 0.1439, 0.4024, 0.5653], ["C", "2i", 0.1636, 0.3635, 0.9627], ["C", "2i", 0.1975, 0.2256, 0.0791], ["C", "2i", 0.255, 0.278, 0.8728], ["C", "2i", 0.263, 0.0555, 0.7941], ["C", "2i", 0.2682, 0.7501, 0.4182], ["C", "2i", 0.2888, 0.6465, 0.3297], ["C", "2i", 0.2962, 0.1391, 0.9932], ["H", "2i", 0.008, 0.1938, 0.0681], ["H", "2i", 0.0264, 0.6645, 0.0487], ["H", "2i", 0.0956, 0.0004, 0.3093], ["H", "2i", 0.1063, 0.1122, 0.6607], ["H", "2i", 0.1308, 0.4623, 0.2403], ["H", "2i", 0.1566, 0.2074, 0.4138], ["H", "2i", 0.1756, 0.2823, 0.7998], ["H", "2i", 0.2166, 0.4533, 0.9571], ["H", "2i", 0.2473, 0.05, 0.0009], ["H", "2i", 0.2547, 0.9732, 0.8135], ["H", "2i", 0.2696, 0.2217, 0.1534], ["H", "2i", 0.286, 0.9567, 0.5665], ["H", "2i", 0.2896, 0.4204, 0.5315], ["H", "2i", 0.4302, 0.6618, 0.2931], ["H", "2i", 0.4428, 0.095, 0.7887], ["H", "2i", 0.4439, 0.3096, 0.8806], ["H", "2i", 0.486, 0.1693, 0.0047], ["O", "2i", 0.2384, 0.7131, 0.7473], ["O", "2i", 0.2698, 0.3573, 0.0712], ["O", "2i", 0.4384, 0.8596, 0.4497], ["O", "2i", 0.4854, 0.6457, 0.6377], ["N", "2i", 0.1433, 0.9345, 0.5953], ["N", "2i", 0.1829, 0.1424, 0.8811], ["N", "2i", 0.2884, 0.626, 0.6803]]}}, "values": {"formation_energy_eV_per_atom": -0.18, "energy_above_hull_meV_per_atom": 290, "cohesive_energy_eV_per_atom": 4.66, "band_gap_eV": 1.96, "gap_is_direct": false, "least_direct_gap_eV": 1.97, "density_g_per_cm3": 1.48, "volume_Å3_per_atom": 8.47, "magnetic_order": "none", "covalent_groups_of_non_metals_per_formula_unit": {"C13H17N3O4": 1}, "dimensions_of_bonding": 0, "is_polar": false, "nearest_neighbours_Å": {"H–N": 1.03, "C–H": 1.08, "O–N": 1.24, "C–O": 1.26, "C–N": 1.3, "C–C": 1.36}, "neighbours": {"C1": "1 H at 1.09 Å, 1 N at 1.30 Å and 1 C at 1.42 Å (N–C–C 124°)", "C2": "3 C (1 at 1.40, 1 at 1.42 and 1 at 1.46 Å)", "C3, C9, C10 and C13": "2 H at 1.09 to 1.11 Å (107 to 109° apart), 1 N at 1.45 to 1.46 Å and 1 C at 1.51 to 1.53 Å (N–C–C 109 to 112°)", "C4": "2 C at 1.38 and 1.41 Å and 1 N at 1.42 Å", "C5, C6 and C12": "1 H at 1.08 Å and 2 C at 1.36 to 1.43 Å (C–C–C 120 to 122°)", "C7 and C8": "2 H at 1.09 to 1.10 Å (109° apart), 1 O at 1.42 to 1.43 Å and 1 C at 1.51 Å (O–C–C 111°)", "C11": "1 O at 1.26 Å and 2 C at 1.43 and 1.46 Å", "H1, H2, H3, H4, H5, H6, H7, H8, H9, H10, H11, H13, H14, H15, H16 and H17": "1 C at 1.08 to 1.11 Å", "H12": "1 N at 1.03 Å, facing 1 O at 1.92 Å (N–H···O 129°)", "O1 and O4": "1 N at 1.24 Å", "O2": "2 C at 1.42 and 1.43 Å (109° apart)", "O3": "1 C at 1.26 Å", "N1": "1 H at 1.03 Å and 2 C at 1.30 and 1.45 Å (C–N–C 123°)", "N2": "3 C at 1.46 Å", "N3": "2 O at 1.24 Å (122° apart) and 1 C at 1.42 Å"}, "lowest_mixture_of_other_formulas": [{"formula": "NH3·H2O", "space_group": "Pbca", "share_of_atoms": 0.568, "formation_energy_eV_per_atom": -0.675}, {"formula": "C", "share_of_atoms": 0.351}, {"formula": "H2O", "space_group": "R-3", "share_of_atoms": 0.081, "formation_energy_eV_per_atom": -1.067, "structure_is_from": "the Materials Project"}], "energy_above_that_mixture_meV_per_atom": 290}, "measured": ["Measured at an unlisted temperature: a = 5.352 Å, b = 10.897 Å, c = 12.454 Å, α = 102.33°, β = 97.14° and γ = 104.17° (Acta Crystallographica E, 2009; COD 2222626). The relaxed volume is 7.2% smaller. In the measured cell, the relaxed fractional coordinates put every atom but H within 0.21 Å of its measured place, and every H within 0.35 Å. A measured place of H is often rough, above all where it was found with X-rays, which hardly see H and put it too near the atom that it is bonded to."], "notes_on_the_results": {"notes": ["DFT reaches this structure both by itself and after a learned potential has taken the relaxation's first steps. No distortion of lower symmetry was looked for, except any that an order of spins or orbitals brings, so the crystal may be unstable against one.", "Its volume ends 7% smaller than in the measured structure from which it began. The calculation leaves out thermal and zero-point expansion.", "The strongest bonds, judged by their lengths, form separate C₁₃H₁₇O₄N₃ groups, and the shortest contact between those is H–O at 2.06 Å. Between atoms other than H it is O–N at 2.89 Å.", "No moments survive from a start with parallel spins.", "The band gap is indirect, from the zone-boundary point k = (0.5, 0, 0) to the zone-boundary point k = (0.5, −0.5, 0). The least direct gap lies at the zone-boundary point k = (0.5, −0.5, 0). Here k is in the reciprocal axes of the conventional cell.", "In our tests on crystals of molecules, so narrow a gap in r²SCAN+rVV10 was typically 25 to 40% narrower than HSE06's, which may itself be too narrow."]}, "run_times": {"relaxation_and_ground_state": ["The learned potential PET-MAD, first guess at the structure, which DFT may not use (74 atoms): 59 s on 4 vCPUs (AMD EPYC).", "r²SCAN+rVV10 single point, 2 runs (74 atoms, 16 k-points, spin-polarised): 24 to 28 s each on 16 vCPUs (Intel Xeon).", "r²SCAN+rVV10 relaxation, 5 runs (74 atoms): from 17 s (16 k-points, 2 steps) to 63 s (16 k-points, 16 steps) on 16 vCPUs, summing to 2.8 min.", "r²SCAN+rVV10 single point with band energies, 2 runs (74 atoms, 16 k-points): 34 s (bands at 61 k-points) and 43 s (bands at 81 k-points) on 16 vCPUs (Intel Xeon).", "Together these used 82 vCPU-minutes."]}}